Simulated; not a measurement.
{"formula": "MnFe4Ga", "space_group": "P-1", "property": "relaxed structure and formation energy", "method": {"name": "r²SCAN", "program": "dft", "known_error": "On magnetic metals in our tests, it missed measured formation enthalpies by 0.08 eV per atom and volumes by 2% on average. Its competing phases and elements may have used one too. Put on one zero, their energies agreed within 0.13 meV per atom in nine of ten, but about one magnetic run in fifty ended in another state."}, "notes": ["A learned potential took the relaxation's first steps, and DFT finished it. No distortion of lower symmetry was looked for, except any that an order of spins or orbitals brings, so the crystal may be unstable against one.", "The hull is built from a list of measured and predicted phases of these elements, in the same method. Most of those were relaxed by a learned potential and then loosely by DFT, which in a few left the potential's cell as it was.", "In our tests the cohesive energies of 22 transition metals missed by 0.4 eV per atom on average, and a compound carries its elements' errors in proportion.", "The states at the Fermi level are averaged over about 0.1 eV.", "A label such as Fe1 counts that element's sites, in the structure's order.", "The formation energy is relative to antiferromagnetic δ-Mn (lower in r²SCAN than its usual form), ferromagnetic bcc Fe and α-Ga.", "Our list of phases has no other structure of this formula, so none was compared.", "r²SCAN puts the magnetic metals Cr, Fe and Co too low in energy beside many of their compounds, so one that has been made can seem unstable, most of all where that element is among its competing phases. In our tests, the formation energies of CoSb, Co₂P, Zr₂Co, HfCo₂, FeGe, FeSi and Cr₃Si lay about 0.1 to 0.2 eV per atom above measured ones, but those of Pt's alloys with Cr or Fe (CrPt₃, FePt, FePt₃ and Fe₃Pt) lay about as far below.", "r²SCAN can give a metal moments that are too large, or that the real one lacks, and can choose the wrong order."], "structure": {"cell": {"a": 4.852, "b": 5.74, "c": 6.449, "alpha": 102.93, "beta": 110.39, "gamma": 106.95}, "sites": [["Mn", "2i", 0.2593, 0.2169, 0.0791], ["Fe", "2i", 0.2342, 0.3666, 0.7346], ["Fe", "2i", 0.2571, 0.6973, 0.0842], ["Fe", "2i", 0.2653, 0.5474, 0.4207], ["Fe", "2i", 0.261, 0.0355, 0.4119], ["Ga", "2i", 0.2276, 0.8672, 0.735]], "relaxed_in": "r²SCAN", "before_relaxation": {"source": "a calculated one from the Alexandria database", "space_group": "P-1", "cell": {"a": 4.802, "b": 5.653, "c": 6.296, "alpha": 102.91, "beta": 111.18, "gamma": 107.2}, "sites": [["Mn", "2i", 0.2351, 0.2137, 0.0824], ["Fe", "2i", 0.2431, 0.3718, 0.7415], ["Fe", "2i", 0.2469, 0.7001, 0.0801], ["Fe", "2i", 0.2585, 0.5442, 0.4115], ["Fe", "2i", 0.2615, 0.0419, 0.4082], ["Ga", "2i", 0.2415, 0.8722, 0.7406]]}}, "values": {"formation_energy_eV_per_atom": -0.048, "energy_above_hull_meV_per_atom": 50, "cohesive_energy_eV_per_atom": 4.17, "band_gap_eV": 0.0, "states_at_fermi_level_per_eV_per_atom": 0.57, "unenhanced_sommerfeld_coefficient_mJ_per_K2_per_mol_of_atoms": 1.35, "density_g_per_cm3": 7.7, "volume_Å3_per_atom": 12.51, "magnetic_order": "ferromagnetic", "kind_of_order_is_decided_in_this_method": true, "net_moment_μB_per_formula_unit": 13.86, "dimensions_of_bonding": 3, "is_polar": false, "nearest_neighbours_Å": {"Fe–Fe": 2.4, "Fe–Ga": 2.5, "Mn–Fe": 2.53}, "neighbours": {"Mn": "10 Fe at 2.53 to 2.99 Å, 3 Ga (1 at 2.56, 1 at 2.60 and 1 at 2.97 Å) and 1 Mn at 2.64 Å", "Fe1": "8 Fe (6 at 2.49 to 2.55 and 2 at 2.89 to 2.97 Å), 2 Mn at 2.53 and 2.54 Å and 3 Ga (1 at 2.77, 1 at 2.86 and 1 at 2.88 Å)", "Fe2": "8 Fe (5 at 2.50 to 2.55 and 3 at 2.96 to 3.02 Å), 4 Mn at 2.60 to 2.99 Å and 2 Ga at 2.62 Å", "Fe3": "8 Fe at 2.42 to 2.92 Å, 2 Ga at 2.51 and 2.52 Å and 2 Mn at 2.55 and 2.93 Å", "Fe4": "8 Fe at 2.40 to 2.96 Å, 3 Ga (1 at 2.50, 1 at 2.52 and 1 at 2.90 Å) and 2 Mn at 2.58 and 2.96 Å", "Ga": "10 Fe at 2.50 to 2.90 Å and 3 Mn (1 at 2.56, 1 at 2.60 and 1 at 2.97 Å)"}, "shortest_distances_of_other_pairs_Å": {"Ga–Ga": 3.16}, "lowest_mixture_of_other_formulas": [{"formula": "Fe5Ga", "space_group": "C2/m", "share_of_atoms": 0.667, "formation_energy_eV_per_atom": -0.09, "structure_is_by_analogy": true}, {"formula": "Mn3Ga", "space_group": "I4/mmm", "share_of_atoms": 0.222, "formation_energy_eV_per_atom": -0.172, "structure_is_from": "the Materials Project"}, {"formula": "Fe", "share_of_atoms": 0.111}], "energy_above_that_mixture_meV_per_atom": 50}, "run_times": {"relaxation_and_ground_state": ["The learned potential PET-OMat, first guess at the structure, which DFT may not use (12 atoms): 6 s on 4 vCPUs (AMD EPYC).", "r²SCAN single point, 19 runs (spin-polarised): from 15 s (12 atoms, 72 k-points) to 5.0 min (12 atoms, 640 k-points) on 4 vCPUs, summing to 25 min.", "r²SCAN single point, 7 runs (spin-polarised): from 3 s (24 atoms, 144 k-points, light settings) to 4 s (12 atoms, 640 k-points) on one H100 GPU, summing to 25 s.", "r²SCAN single point, 22 runs (spin-polarised, light settings): from 11 s (12 atoms, 288 k-points) to 51 s (24 atoms, 144 k-points) on 16 vCPUs, summing to 8.5 min.", "r²SCAN relaxation, 2 runs (12 atoms, spin-polarised): 88 s (640 k-points, 5 steps) and 97 s (288 k-points, 7 steps) on 16 vCPUs (Intel Xeon).", "r²SCAN relaxation, 2 runs (12 atoms, 288 k-points, spin-polarised): 5 s (6 steps) and 8 s (8 steps) on one H100 GPU.", "r²SCAN relaxation (12 atoms, 288 k-points, spin-polarised, 2 steps): 28 s on one H100 GPU.", "r²SCAN single point with band energies (12 atoms, 640 k-points, bands at 268 k-points, spin-polarised): 5 s on one H100 GPU.", "r²SCAN single point with band energies, 2 runs (12 atoms, 640 k-points, bands at 268 k-points, spin-polarised): 52 to 54 s each on 16 vCPUs (AMD EPYC).", "Together these used 5.2 vCPU-hours and 70 s of an H100."]}}